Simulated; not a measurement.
{"fragment": "Mo(PhEt)", "formula": "MoC8H10", "covered_by": "O*, 15 in the cell, or 13.5 a nm²", "abbreviations": {"PhEt": "ethylbenzene, C8H10"}, "face": "Mo(321)", "about": "Part of a network of reactions for the thermal atomic layer deposition of Mo on itself. The slab was cut from the crystal at rev-vdW-DF2's lattice (a = 3.149 Å), and is 8.2 Å thick, with its lowest 45% of atoms held. It has narrow (110) terraces, between close-packed steps. In rev-vdW-DF2's tests of this slab with Cl, CO and an adatom, a finer k-mesh than the energies' moved an energy of adsorption by up to 0.02 eV (0.9%), a wider cell (where the site was the same) by 0.010 eV (0.5%), and more held layers by 0.007 eV (0.4%), where the percentages are of those energies' mean size.", "method": "Plane-wave PAW DFT in our DFT code. rev-vdW-DF2 made the structures and vibrations, from starts that learned potentials proposed, and r²SCAN+rVV10, optB88-vdW and RPBE are single points on those structures. optB88-vdW is close kin to rev-vdW-DF2, so their agreement shows little. RPBE has no dispersion, so it binds large fragments too weakly, to the slab and to each other. A star marks what is adsorbed. Energies are electronic, with no zero-point energy unless they say so. PET-MAD ran with D3 dispersion. The slab is Mo66, with its lowest 30 atoms held, in a cell of 1.11 nm² by 27.5 Å, with a dipole correction. Its k-mesh is 2×2 shifted for structures and 3×3 for energies, which are extrapolated from a Gaussian smearing of 0.2 eV. Each energy had a search for lower electronic states. rev-vdW-DF2's also tested for a magnet, and the other methods have spin only where it found one. In a bond or a structure the slab's atoms are marked (s) and the layer's (l), and z is from the slab's highest atom under the layer alone. Atoms count as bonded within 1.22 times the sum of their covalent radii plus 0.1 Å, and hollows of different stacking aren't told apart. Wavenumbers are with the slab held still, so by the reduced mass the stretch of a bond to one of its atoms is too low, by up to about half where that atom is much the lighter. The layer is held still too, so the stretch of a heavy atom's bond to one of its light atoms can be several times too low. The layer's copies are spectators, and whatever the equation names is added to them. Every structure has that same count, which stay whole on the slab but are arranged anew, and its energy is taken against the layer alone, as its own search arranged it, which needn't be the lowest way. What is added can squeeze the spectators into the rest of a small cell, which can cost more than on a wide face at this coverage. Only a metal atom that is added, bare or in a complex, may bond to spectators, and not if one of its ligands is their like. Any other bond to one counts as another species, and so as another step. Whether such a layer would form, or last at a process's temperature, isn't tested here.", "the_layer_alone_in_rev-vdW-DF2": {"copies_by_their_bonds": {"O to 3 Mo": 7, "O to 4 Mo": 5, "O to 2 Mo": 3}}, "known_errors": ["Against 9 binding energies of H, O and small molecules on Ru, Rh and Ir, derived from measurements, the mean absolute error was 0.33 eV (29% of the mean size) in rev-vdW-DF2, 0.49 (43%) in r²SCAN+rVV10, 0.33 (29%) in optB88-vdW and 0.29 (25%) in RPBE. In rev-vdW-DF2, all of them were too strong. RPBE's error is mostly that of NH₃ and two alkanes, which it binds too weakly or not at all. In rev-vdW-DF2, 7 differences between them of over 0.2 eV (0.61 on average) were 25% off, and 100% had the right sign. So rev-vdW-DF2 missed our pass mark (0.2 eV and 25%, with differences under 50% off and 85% right in sign). Trends between faces are barely tested. No measured case had a halogen, a precursor or a large ligand, or was on Mo or a compound.", "In all 26 whole reactions that were checked against tabulated enthalpies (of metal halides, carbonyls and RuO₄), all four methods put the way from the gaseous precursor to the film too far uphill, by a mean 1.6 to 1.9 eV a molecule (47% to 57% of the mean size). Their spread doesn't show this error, and how it's shared among the steps is unknown.", "That check is of clean faces. Among spectators only two values were checked, water's binding among O on Ru and CO's barrier to burning among O on Rh (with 0.44 of a layer, against the measured 0.5), and the mean absolute error was 0.18 eV (20% of the mean size) in rev-vdW-DF2, 0.33 (37%) in r²SCAN+rVV10, 0.18 (21%) in optB88-vdW and 0.27 (30%) in RPBE. These are too few for a pass.", "A lower arrangement may exist. A fragment that is no step's reactant has seldom had such a start.", "Of 161 random states and tops on covered faces, a search twice as long from another seed found one lower by over 0.1 eV for 29 (18%), by 1.12 eV at most, and only a higher one for 25. It found one for 1 of the 2 that had none.", "In 14 random cases with no spin in the narrower cells, VASP's r²SCAN+rVV10 gave the saddles' heights over their two ends within 0.008 eV of this program's on average (1.0% of their mean size), and 0.04 eV at worst."], "search": "The learned potential PET-MAD relaxed 68 starts, and then 32 changes to the lowest. One more had DFT's state on the clean face, held while the spectators settled. Some were set aside, as two spectators came within bonding distance (8 starts); it broke up (2 starts); one of the slab's atoms left its site (2 starts); a spectator rose out of contact with the slab (1 start). Another learned potential relaxed the lowest again. DFT relaxed 6 of the proposed structures.", "reaction": "Mo(solid) + 8 CH4(g) → Mo(PhEt)* + 11 H2(g)", "in_rev-vdW-DF2": {"bonded": "Mo to 5 Mo; Mo to a spectator's O", "bonded_on_the_clean_face": "Mo to 6 Mo; C to 1 Mo (×3); H to 1 Mo; C to 2 Mo (×4)", "bonds_to_the_slab_Å": {"Mo1–Mo(s)": [2.52, 2.65, 2.98, 3.03, 3.29]}, "own_bonds_Å": {"C2–C6": 1.53, "Mo1–C9": 2.43, "C6–C9": 1.51, "Mo1–C10": 2.34, "C9–C10": 1.42, "Mo1–C12": 2.36, "C10–C12": 1.43, "Mo1–C14": 2.38, "C12–C14": 1.42, "Mo1–C16": 2.33, "C14–C16": 1.42, "Mo1–C18": 2.38, "C9–C18": 1.42, "C16–C18": 1.42}, "bader_charge_e": 0.78, "bader_charges_e": {"Mo1": 0.75, "C2": 0.03, "C6": 0.05, "C9": -0.06, "C10": -0.13, "C12": -0.13, "C14": -0.13, "C16": -0.11, "C18": -0.09}, "work_function_eV": {"the_layer_alone": 6.05, "with_it": 4.89}, "wavenumbers_cm-1": "62 79 85 89 126 150 176 194 232 254 295 301 338 396 403 472 530 589 624 743 750 823 871 899 931 942 960 989 997 1008 1056 1065 1116 1136 1169 1246 1272 1320 1353 1372 1386 1410 1431 1437 1450 1469 1492 2907 2953 2985 3017 3032 3059 3073 3101 3115 3119", "to_the_nearest_spectators_Å": ["Mo1–O(l) 2.14", "H11–O(l) 2.37", "H15–O(l) 2.42"], "structure_Å": "Mo1 0.00 0.00 0.70; C2 3.13 -1.46 3.09; H3 4.21 -1.44 3.31; H4 3.01 -1.85 2.07; H5 2.67 -2.18 3.79; C6 2.55 -0.06 3.24; H7 2.64 0.28 4.29; H8 3.13 0.66 2.65; C9 1.09 0.10 2.87; C10 0.21 -1.01 2.80; H11 0.58 -2.02 2.97; C12 -1.19 -0.81 2.57; H13 -1.87 -1.66 2.63; C14 -1.69 0.49 2.31; H15 -2.77 0.66 2.22; C16 -0.79 1.58 2.22; H17 -1.15 2.57 1.97; C18 0.58 1.38 2.56; H19 1.26 2.23 2.51; Mo(s) 0.39 -0.43 -1.88; Mo(s) -1.56 1.33 -1.86; Mo(s) 1.39 2.06 -1.03; Mo(s) 0.09 -2.87 -0.10; Mo(s) -2.02 -1.16 -0.26; O(l) 1.48 -1.20 -0.25; O(l) 1.19 -3.52 1.25; O(l) -4.53 1.97 1.19"}, "notes": ["Mo(PhEt)* is bound differently on the clean face (Mo to 6 Mo; C to 1 Mo (×3); H to 1 Mo; C to 2 Mo (×4)), so the two faces' values are of unlike states."], "doubts": ["Some of these results are doubtful; see the notes after them."], "notes_on_the_results": {"doubts": ["Mo(PhEt)* on the clean face has a ring that lies on the slab, and holds its Mo by only one carbon, so it's well on the way to splitting."]}, "run_times": ["a search for a fragment's layers with the learned potential PET-MAD (92 atoms): 1,956 s on 16 vCPUs (AMD EPYC).", "anneals by molecular dynamics, and relaxations with a learned potential, and not DFT (81 atoms): 141 s on one shared H100.", "relaxations with a learned potential, and not DFT, 2 runs (81 to 100 atoms): 2 s each on one shared H100.", "rev-vdW-DF2 relaxation of a slab in our DFT code, 11 runs (81 to 100 atoms): 80 to 856 s each on 16 vCPUs (AMD EPYC, Intel Xeon).", "rev-vdW-DF2 single point on a slab in our DFT code, with a search for lower electronic states, 4 runs (81 to 100 atoms): 100 to 1,012 s each on 16 vCPUs (AMD EPYC, Intel Xeon).", "a search for a fragment's poses with the learned potential PET-MAD (85 atoms): 613 s on 16 vCPUs (AMD EPYC).", "a search for a fragment's poses among spectators with the learned potential PET-MAD (100 atoms): 480 s on 16 vCPUs (AMD EPYC).", "a search for spectators' places around a held fragment with the learned potential PET-MAD (100 atoms): 225 s on 16 vCPUs (AMD EPYC).", "r²SCAN+rVV10 single point on a slab in our DFT code, with a search for lower electronic states, 2 runs (81 to 100 atoms): 209 to 1,022 s each on 16 vCPUs (AMD EPYC, Intel Xeon).", "optB88-vdW single point on a slab in our DFT code, with a search for lower electronic states, 2 runs (81 to 100 atoms): 62 to 75 s each on 16 vCPUs (AMD EPYC).", "RPBE single point on a slab in our DFT code, with a search for lower electronic states, 2 runs (81 to 100 atoms): 62 to 66 s each on 16 vCPUs (AMD EPYC, Intel Xeon).", "rev-vdW-DF2 force constants of an adsorbate by finite differences in our DFT code, 4 runs (100 atoms): 455 to 1,803 s each on 16 vCPUs (AMD EPYC, Intel Xeon)."]}